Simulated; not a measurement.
{"formula": "AgInZrTe3", "space_group": "P2_1/m", "property": "refractive index and optical absorption", "method": {"name": "r²SCAN with spin–orbit coupling, by independent particles, with the shift that would give HSE06's gap without the coupling, and without excitons, local fields or phonons", "program": "dft", "known_error": "In our tests it missed 15 measured gaps of compounds of Tl, Pb or Bi by 0.4 eV on average, mostly too low, and eight refractive indices were 4% too high."}, "notes": ["Each transition is smeared by 0.1 eV, which limits how well an onset is placed.", "The onsets share the error of HSE06's gap. In our tests on nine compounds of Cu with an early transition metal, HSE06 was usually too wide, by 0.3 eV on average, and in two such oxides of Ag it was within 0.25.", "The remaining notes are on the crystal's structure and ground state.", "r²SCAN+rVV10 puts Cu's and Ag's filled d levels too high, so such a compound's gap is typically 0.6 to 1.1 eV too narrow, and can close."], "structure": {"cell": {"a": 8.839, "b": 4.147, "c": 10.005, "beta": 107.73}, "sites": [["Ag", "2e", 0.0787, 0.25, 0.0968], ["In", "2e", 0.2242, 0.25, 0.7583], ["Zr", "2e", 0.6932, 0.25, 0.672], ["Te", "2e", 0.096, 0.25, 0.3766], ["Te", "2e", 0.5526, 0.25, 0.3589], ["Te", "2e", 0.7337, 0.25, 0.9659]], "relaxed_in": "r²SCAN+rVV10", "starting_structure": "a calculated one from the Alexandria database"}, "values": {"refractive_index_at_long_wavelengths": 4.58, "electronic_permittivity": 21.0, "refractive_index_at_589_nm": 3.85, "refractive_index_at_589_nm_by_polarisation": {"at 5° from c": 3.83, "along b": 3.86, "nearly perpendicular to the bc plane": 4.05}, "birefringence_at_long_wavelengths": 0.948, "birefringence_at_589_nm": 0.219, "abbe_number": null, "onset_of_direct_absorption_at_1_per_μm_eV": 0.32, "onset_above_band_gap_eV": 0.1, "onset_of_direct_absorption_at_10_per_μm_eV": 0.89, "direct_absorption_at_589_nm_per_μm": 42, "efficiency_of_an_ideal_solar_cell_0.5_μm_thick_by_direct_absorption_percent": 1.9}, "ground_state": {"method": "r²SCAN+rVV10", "program": "dft", "energy_above_hull_meV_per_atom": 66, "magnetic_order": "none"}, "notes_on_the_results": {"notes": ["Every transition is moved up by 0.15 eV, which without the coupling would make the least direct gap 0.33 eV, as in HSE06. The coupling narrows r²SCAN's least direct gap by 0.01 eV, to 0.17 eV, which the shift makes 0.32 eV. It narrows r²SCAN's band gap by 0.01 eV, and the same change turns the 0.22 eV in HSE06 into 0.22 eV.", "The polarisations' onsets lie close together: their spread, from where one reaches 1 per μm to where all do, is 0.06 eV.", "Up to 7 eV, the mean ε₂, smoothed, has peaks of 6.8 at 0.4 eV, 8.0 at 0.9 eV, 16 at 2.0 eV and 13 at 4.2 eV.", "Light of 589 nm lies above the direct gap, so the index there is the real part of a complex one, which we haven't tested and which can change fast with the wavelength. The mean index doesn't rise from 656 nm to 486, where it is 4.38 and 3.46, so it has no Abbe number.", "Sunlight (AM1.5G) offers 69.0 mA/cm² above the band gap of 0.22 eV, of which a film 500 nm thick on a mirror, with no reflection at its front, absorbs 68.3 by direct transitions. With only the radiative loss of a perfect absorber with that gap, a film's efficiency would be 1.9%.", "Without the coupling, by the same functional and shift, absorption would reach 1 per μm at 0.33 eV, which is 0.11 eV above its band gap of 0.22 eV; the spread between polarisations would be 0.09 eV; at 589 nm the absorption would be 43 per μm and the index 3.94; a film's efficiency would be 2.1%."]}, "run_times": {"this_property": ["r²SCAN single point, 2 runs (12 atoms): 13 s (30 k-points) and 23 s (120 k-points) on 4 vCPUs (AMD EPYC).", "r²SCAN single point with band energies, 3 runs (12 atoms, 60 k-points): from 10 s (bands at 47 k-points) to 21 s (bands at 133 k-points) on 16 vCPUs (AMD EPYC), summing to 48 s.", "r²SCAN single point with band energies (12 atoms, 60 k-points, bands at 27 k-points): 26 s on 4 vCPUs (AMD EPYC).", "HSE06 single point with band energies, 2 runs (12 atoms, 48 k-points): 49 s (bands at 5 k-points) and 53 s (bands at 7 k-points) on 16 vCPUs (AMD EPYC).", "HSE06 single point (12 atoms, 48 k-points): 2.5 min on 16 vCPUs (AMD EPYC).", "r²SCAN+SOC single point with band energies (12 atoms, 48 k-points, with a search for the band edges over many further k-points): 21 s on 16 vCPUs (AMD EPYC).", "r²SCAN+SOC ground state and band symmetries (12 atoms, 96 k-points): 2.8 min on 16 vCPUs (AMD EPYC).", "r²SCAN+SOC single point with independent-particle optics (12 atoms, 80 k-points, 640-point k-mesh for the optics, 144 empty bands): 66 min on 16 vCPUs (AMD EPYC).", "r²SCAN single point with independent-particle optics (12 atoms, 80 k-points, 640-point k-mesh for the optics, 72 empty bands): 2.0 min on 16 vCPUs (AMD EPYC).", "r²SCAN single point with independent-particle optics (12 atoms, 100 k-points, 72 empty bands): 59 min on 4 vCPUs (AMD EPYC).", "Together these used 24 vCPU-hours."]}}